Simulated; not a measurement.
{"formula": "FePdPt4", "space_group": "P4/mmm", "property": "magnetic ground state among collinear orders", "method": {"name": "r²SCAN", "program": "dft", "known_error": "On metals of V to Ni other than oxides and halides in our tests, it told rightly whether a magnet has a net moment or is an antiferromagnet in 82 of 96, made strong magnets' net moments 14% too large on average, and gave moments to 13 of 22 that have no magnetic order. Its competing phases and elements may have used any of our builds. Put on one zero, their energies agreed within 0.13 meV per atom in nine of ten, but about one magnetic run in fifty ended in another state."}, "notes": ["The moments are spins alone, and a site's is that within a sphere whose radius is about 0.4 of its atom's shortest bond.", "A label such as Pt1 counts that element's sites, in the structure's order.", "The values with spin–orbit coupling rest on a further run, with no atom moved and the spins started along c. All the others leave it out.", "Moments that are too large can reverse the polarisation's sign, as they do in iron.", "r²SCAN puts the magnetic metals Cr, Fe and Co too low in energy beside many of their compounds, so one that has been made can seem unstable, most of all where that element is among its competing phases.", "In our tests r²SCAN made most magnetic metals' net moments too large, a few by over half. A weak moment can be several times too large, and even a large one may not be real."], "caution": "Some of these results are doubtful; see the notes after them.", "structure": {"cell": {"a": 2.742, "c": 11.79}, "sites": [["Fe", "1a", 0, 0, 0], ["Pd", "1d", 0.5, 0.5, 0.5], ["Pt", "2g", 0, 0, 0.3302], ["Pt", "2h", 0.5, 0.5, 0.1539]], "relaxed_in": "r²SCAN", "starting_structure": "a calculated one from the Alexandria database"}, "values": {"magnetic_order": "ferromagnetic", "kind_of_order_is_decided_in_this_method": false, "net_moment_μB_per_formula_unit": 4.63, "magnetisation_T": 0.61, "site_moments_μB": {"Fe": 3.35, "Pd": 0.26, "Pt1": 0.2, "Pt2": 0.37}, "spin_polarisation_at_fermi_level_percent": -24, "with_spin_orbit": {"sizes_of_spin_moments_μB": {"Fe": 3.33, "Pd": 0.12, "Pt": {"from": 0.1, "to": 0.31}}, "net_spin_moment_μB_per_formula_unit": 4.15}, "without_it_on_the_same_k_points": {"sizes_of_spin_moments_μB": {"Fe": 3.34, "Pd": 0.3, "Pt": {"from": 0.19, "to": 0.36}}, "net_spin_moment_μB_per_formula_unit": 4.62}, "list_of_orders": [{"order": "parallel spins", "energy_meV_per_magnetic_atom": 0}, {"order": "spins opposed in none of the Fe–Fe pairs at 2.74 Å and all at 11.80 Å", "energy_meV_per_magnetic_atom": 0.9}, {"order": "spins opposed in 1/4 of the Fe–Fe pairs at 2.74 Å and none at 11.80 Å", "energy_meV_per_magnetic_atom": 73}, {"order": "spins opposed in all of the Fe–Fe pairs at 2.74 Å and all at 11.80 Å", "energy_meV_per_magnetic_atom": 81}]}, "ground_state": {"method": "r²SCAN", "program": "dft", "energy_above_hull_meV_per_atom": 64}, "notes_on_the_results": {"notes": ["By their coarse meshes of k-points, the list's energies can be several meV off.", "The polarisation is averaged over about 0.1 eV, and is negative since it favours the minority spin.", "The magnetic order is undecided, since the lowest states are too close to rank with confidence. One of them has opposed spins and no net moment, and the values are for another.", "This is the lowest state found from 11 collinear starts. The list's distances and energies, per Fe, are from rougher runs with fewer k-points, on the structure relaxed from parallel spins. With the full k-points, and relaxed only where that promised a gain, the best other state lies 2.9 meV per Fe higher. The list leaves out further states, from +81 up."]}}